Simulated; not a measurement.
{"formula": "BaCu2Ga3", "space_group": "Cmcm", "property": "orbital make-up of the electronic states", "method": {"name": "r²SCAN, with Löwdin's projections of the states", "program": "our DFT code", "known_error": "In our tests on 61 crystals, our DFT code and VASP agreed within 0.05 eV on a centre and 1 point on a share nine times in ten, but another choice of orbitals often changes a share by 10 to 60% of itself, and typically moves a centre by 0.1 eV, or by 0.3 for an early metal's d and 0.7 for a metal's p."}, "notes": ["Our DFT code projects the states on free atoms' orbitals, made orthogonal by Löwdin's method, and our own script averages over energy, so counts and shares are approximate.", "A shell's centre is the mean energy of the middle 80% of its filled states, over all its element's atoms, and its marks are the means around their 10% and 90% points. Its count includes its share of the bonds, so a formally empty shell has one too.", "Energies are from the Fermi level, and states are counted down to −12 eV, or −17 for Ba 5p, Ga 4s and Ga 4p. A shell may have gaps between its marks, so its centre is a mean and needn't be a level. Weight in a distant band can pull a mark far out, and the centre too.", "Densities of states are of both spins, and are converged to about 5%, except beside narrow peaks and in dips. Those at the Fermi level are averaged over about 0.1 eV, so beside a steep edge they take in its tail.", "The rest of the states lies in shells that aren't named, such as most elements' outer s, or in no orbital, as between the atoms. Most metals' empty p shells aren't projected on, so their neighbours' counts and shares take in part of that weight.", "The empty d shell of Ba is projected on for the shares, and not for the counts.", "The d shell of Ba is wide enough to take in part of the neighbours' states, so its weight at the Fermi level can be too high.", "These states are calculated without spin–orbit coupling, which would split Ba 5p."], "values": {"filled_shells": {"Ba 5p": {"electrons_per_atom": 5.9, "centre_eV": -13.9, "lower_mark_eV": -14.4, "upper_mark_eV": -12.5}, "Cu 3d": {"electrons_per_atom": 9.7, "centre_eV": -3.5, "lower_mark_eV": -4.5, "upper_mark_eV": -2.5}, "Ga 4s": {"electrons_per_atom": 1.2, "centre_eV": -6.75, "lower_mark_eV": -9.5, "upper_mark_eV": -2.3}, "Ga 4p": {"electrons_per_atom": 2.6, "centre_eV": -3.21, "lower_mark_eV": -8.3, "upper_mark_eV": -0.7}}, "states_at_the_fermi_level_per_eV_per_atom": 0.22, "mean_states_per_eV_per_atom_in_ranges_from_the_fermi_level": {"−1.5 to 0 eV": 0.39, "−0.3 to 0 eV": 0.22, "0 to 0.3 eV": 0.26, "0 to 1.5 eV": 0.32}, "shares_at_the_fermi_level_percent": {"Ga 4p": 53, "Ba 5d": 25, "Cu 3d": 12, "Ga 4s": 4, "the rest": 7}, "states_at_the_fermi_level_per_eV_per_atom_of_its_element": {"Ba 5d": 0.32, "Cu 3d": 0.076, "Ga 4s": 0.018, "Ga 4p": 0.23}}, "structure": {"cell": {"a": 10.749, "b": 8.107, "c": 5.135}, "sites": [["Ba", "4c", 0, 0.1537, 0.25], ["Cu", "8e", 0.2982, 0, 0], ["Ga", "4c", 0, 0.5769, 0.25], ["Ga", "8g", 0.1974, 0.7735, 0.25]], "relaxed_in": "r²SCAN", "starting_structure": "a calculated one from the Open Quantum Materials Database"}, "ground_state": {"method": "r²SCAN", "program": "our DFT code", "energy_above_hull_meV_per_atom": 0, "magnetic_order": "none"}, "notes_on_the_results": {"notes": ["Within 1.5 eV of the Fermi level the density of states, per eV and atom and averaged over about 0.1 eV, is highest (0.60) at the lower end of that range. Within 1.5 eV of the Fermi level it is lowest (0.17) at +0.70 eV."]}, "run_times": {"this_property": ["Our DFT code, r²SCAN single point with density of states, 2 runs (12 atoms, 252 k-points, 1,300-point k-mesh for the density of states): 30 to 34 s each on 16 vCPUs (AMD EPYC).", "Of these, the runs added for the analysis of the shells (methods run: r²SCAN) used 8.0 vCPU-minutes.", "Of these, the runs added for the analysis of the Fermi level (methods run: r²SCAN) used 9.1 vCPU-minutes.", "A calculation may also rest on runs that weren't added for it."]}}